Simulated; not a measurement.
{"formula": "NpFe4Al8", "space_group": "I4/mmm", "property": "magnetic ground state among collinear orders", "method": {"name": "r²SCAN", "program": "dft", "known_error": "On compounds of Ce, Yb and the actinides in our tests, it told rightly whether a magnet has a net moment or is an antiferromagnet in 29 of 41, and gave moments to 30 of 43 that have no magnetic order."}, "notes": ["The moments are spins alone, and a site's is that within a sphere whose radius is about 0.4 of its atom's shortest bond.", "The values with spin–orbit coupling rest on a further run, with no atom moved and the spins started along c. All the others leave it out.", "Moments that are too large can reverse the polarisation's sign, as they do in iron.", "A partly filled 5f shell has several states in r²SCAN, and a calculation can end in one that is up to 0.1 eV per atom above the lowest, with another gap and another ranking of the magnetic orders. In our tests, r²SCAN's volumes for metals with moments on uranium, plutonium or americium ran from 6% too small to 15% too large.", "The moments on neptunium are the spins alone, without the orbital moment, which opposes the spin and is usually as large or larger. The real moments on neptunium, and their order, may be quite different, and in many such metals they vanish.", "The fillings of the 5f orbitals in these states weren't compared, so some of the difference between them may not be a coupling of the spins.", "In our tests r²SCAN made most magnetic metals' net moments too large, a few by over half. A weak moment can be several times too large, and even a large one may not be real.", "DFT can miss strong correlation in the 5f bands of neptunium, so the real states at the Fermi level may be quite different."], "caution": "Some of these results are doubtful; see the notes after them.", "structure": {"cell": {"a": 8.779, "c": 4.956}, "sites": [["Np", "2a", 0, 0, 0], ["Fe", "8f", 0.25, 0.25, 0.25], ["Al", "8i", 0.3436, 0, 0], ["Al", "8j", 0.2806, 0.5, 0]], "relaxed_in": "r²SCAN", "starting_structure": "a calculated one from the Materials Project"}, "values": {"magnetic_order": "ferrimagnetic", "kind_of_order_is_decided_in_this_method": false, "net_moment_μB_per_formula_unit": 3.63, "magnetisation_T": 0.22, "site_moments_μB": {"Np": 3.45, "Fe": [2.07, -2.16]}, "spin_polarisation_at_fermi_level_percent": -1, "with_spin_orbit": {"sizes_of_spin_moments_μB": {"Np": 3.23, "Fe": 2.11}, "net_spin_moment_μB_per_formula_unit": 3.45}, "without_it_on_the_same_k_points": {"sizes_of_spin_moments_μB": {"Np": 3.45, "Fe": 2.11}, "net_spin_moment_μB_per_formula_unit": 3.63}, "list_of_orders_from_another_structure_or_filling": [{"order": "the ground state's order (spins opposed in none of the Fe–Fe pairs at 2.49 Å, half of the Fe–Np pairs at 3.34 Å and all of the Fe–Fe pairs at 4.38 Å)", "energy_meV_per_magnetic_atom": -47}, {"order": "spins opposed in none of the Fe–Fe pairs at 2.49 Å, half of the Fe–Np pairs at 3.34 Å and half of the Fe–Fe pairs at 4.38 Å", "energy_meV_per_magnetic_atom": -45}, {"order": "Fe opposed to Np (spins opposed in none of the Fe–Fe pairs at 2.49 Å, all of the Fe–Np pairs at 3.34 Å and none of the Fe–Fe pairs at 4.38 Å)", "energy_meV_per_magnetic_atom": -33}, {"order": "parallel spins", "energy_meV_per_magnetic_atom": 0}, {"order": "spins opposed in all of the Fe–Fe pairs at 2.49 Å, half of the Fe–Np pairs at 3.34 Å and half of the Fe–Fe pairs at 4.38 Å", "energy_meV_per_magnetic_atom": 153}]}, "ground_state": {"method": "r²SCAN", "program": "dft", "energy_above_hull_meV_per_atom": 0}, "notes_on_the_results": {"notes": ["By their coarse meshes of k-points, the list's energies can be several meV off.", "The runs in the list of orders had another structure, spin state or filling of the orbitals than the ground state, so their energies don't measure the coupling of its spins.", "The polarisation is averaged over about 0.1 eV, and is negative since it favours the minority spin.", "The magnetic order is undecided, since most of the net moment is that of Np spins, alone or in chains or layers, on which the other spins' couplings largely cancel, and no order was obtained that differs only in that these alternate. The values are for the one that ends lowest. Spins are parallel out to 2.48 Å, and opposed in half of the Fe–Np pairs at 3.34 Å and in all of the Fe–Fe pairs at 4.39 Å.", "This is the lowest state found from 16 collinear starts. The list's distances and energies, per Np or Fe atom, are from rougher runs with fewer k-points, on the structure to which parallel spins first relaxed. With the two compared states relaxed and with the full k-points, this state lies 25 meV per Np or Fe atom below parallel spins. The list leaves out further states, from +44 up.", "Parallel spins gain 23 meV per Np or Fe atom by a distortion that changes the crystal's symmetry, to which an opposed order led, and the comparison allows for that. Much of that gain may come from another filling of the f orbitals, and not from the atoms' moves.", "In its magnetic order, a distortion strains the crystal by up to 0.6% and shifts atoms by up to 0.01 Å, which is averaged out in the structure that is given."]}}